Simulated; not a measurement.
{"material": "AlN with Dy on 25% of the cation sites, stress-free", "series": ["AlN with 12 X on cation sites, in a cell of 48 formula units, stress-free: the element X changes", "AlN with n Dy on cation sites, in a cell of 48 formula units, stress-free: the number n changes"], "method": "Plane-wave PAW DFT in our DFT code, with static nuclei, in a neutral periodic cell of 48 formula units, Al36Dy12N48. Structures were searched with the learned potential PET-MAD, which also proposed the steps, and relaxed on r²SCAN+rVV10's forces at the k-point (¼, ¼, ¼). Values in r²SCAN, PBEsol and LDA are each relaxed again in that functional, on its own lattice, and HSE06's are single points on the r²SCAN+rVV10 structures. Energies, gaps and charges are taken on four k-points that include Γ, after a search for lower electronic states, which also tries spin in the main method, and in the others if the gap is narrow. A gap is between the last filled and the first empty level there, a defect's included. The smooth cutoff is centred at 570 eV, or 510 eV in HSE06. The cell's size and c/a are free, and it keeps its hexagonal shape. The cations are in one fixed quasi-random arrangement. The 4f shell of Dy is held in the core. Coordinations are Hoppe's effective ones, with their weighted bond lengths. The dopants' and vacancies' sites aren't searched again in the reversed state, so it can differ in energy. Uniform reversal is a climbing elastic band on which the columns of atoms along c are held in step. The atoms are otherwise free. A barrier is its top over the starting state. That top wasn't tested for a second unstable direction, so a lower way may lie beside it. The polarisation is half the charge that a reversal moves along c, by Berry phases. Those phases, and the images' and the reversed state's energies, are at (¼, ¼, ¼). The steepest slope is the field along c at which the band's own path would run downhill throughout. Nothing is relaxed in a field, so it only estimates the intrinsic coercive field. Real films switch by nuclei and moving walls, at lower fields. The free path holds no atoms, and its barrier depends on the cell's size. It was searched with PET-MAD, on which its way between the saddles rests. The other methods have only the saddle that is highest in the main one.", "known_errors": ["The checks against measurements give mean differences, for r²SCAN+rVV10 unless another method is named. Our marks were set beforehand. A value's is in brackets, and changes between compositions or stresses have to be within 50% of their size, with 80% going the right way.", "The polarisation, against the remanent one of AlScN, AlBN, AlYN, AlGdN, GaScN and ZnMgO films: 7% off on 15 values (mark 10%); the changes are 37% off; 6 of 6 go the right way. This met our marks.", "The steepest slope of a uniform reversal's energy against its polarisation, in stress-free cells, against alloy films' coercive fields: 4.0 times as large on 9 values (mark 50%). This missed our marks. In clamped AlScN it's 6 times. Films switch by nuclei and moving walls.", "That slope's relative changes, against those of coercive fields: the changes are 39% off; 12 of 14 go the right way. This met our marks.", "Barriers have no measured values. Other dopants weren't checked, nor the effects of vacancies.", "VASP's r²SCAN+rVV10 differs by 1% on 6 barriers (of 228 meV per formula unit on average).", "In undoped crystals, on 24 barriers (of 409 meV per formula unit on average), the differences from the RPA are 3% for r²SCAN+rVV10, 4% for r²SCAN, 8% for PBEsol, 4% for LDA and 2% for HSE06.", "The free path is searched twice, the second time harder, and the lower sound one is kept. ", "Our DFT code warns that the Berry phases' mesh is coarse, but 2×2×4 k-points changed 7 polarisations by 0.2% at most.", "Another quasi-random arrangement of the dopants changed 12 uniform barriers by 4% on average, and 19 meV per formula unit at most."], "starting_state": {"r²SCAN+rVV10": {"a_A": 3.281, "c_A": 5.135, "c_over_a": 1.565, "mean_u": 0.3887, "least_and_most_buckling_of_a_column_A": [0.19, 0.72], "volume_per_cation_site_A3": 23.93, "by_element": {"Al": {"coordination": 3.9, "bond_A": 1.914, "bader_charge_e": 2.49}, "Dy": {"coordination": 4.1, "bond_A": 2.228, "bader_charge_e": 1.88}, "N": {"coordination": 3.5, "bond_A": 1.943, "bader_charge_e": -2.33}}}, "gap_eV": {"r²SCAN+rVV10": 3.34, "HSE06": 4.1}}, "uniform_reversal": {"by the layered hexagonal structure": {"motion": "Each buckled layer flattens, and buckles the other way.", "barrier_meV_per_formula_unit": {"r²SCAN+rVV10": 250.5, "r²SCAN": 258.4, "PBEsol": 204.7, "LDA": 206.5, "HSE06": 247.6}, "polarisation_uC_per_cm2": {"r²SCAN+rVV10": 113.8, "r²SCAN": 113.7, "PBEsol": 112.7, "LDA": 114.3}, "steepest_slope_as_a_field_there_and_back_MV_per_cm": {"r²SCAN+rVV10": [28.4, 26.0], "r²SCAN": [29.4, 27.0], "PBEsol": [23.8, 21.8], "LDA": [24.2, 22.3]}, "reversed_state's_energy_meV_per_formula_unit": {"r²SCAN+rVV10": 10.8, "r²SCAN": 10.7, "PBEsol": 9.7, "LDA": 10.0}, "r²SCAN+rVV10": {"anions'_mean_travel_against_the_cations_A": 1.139, "effective_charge_of_an_anion_over_that_travel_e": -2.99, "images": {"charge_switched_uC_per_cm2": [0.0, 6.5, 15.6, 28.7, 48.3, 76.5, 112.3, 147.8, 176.5, 197.0, 211.0, 220.7, 227.6], "energy_meV_per_formula_unit": [0.0, 12.3, 48.3, 102.8, 167.4, 225.5, 250.0, 227.2, 172.8, 111.3, 58.1, 23.0, 10.8], "largest_force_left_eV_per_A": 0.04}}, "top": {"r²SCAN+rVV10": {"a_A": 3.452, "c_A": 4.492, "c_over_a": 1.301, "mean_u": 0.4986, "least_and_most_buckling_of_a_column_A": [-0.01, 0.03], "volume_per_cation_site_A3": 23.18, "by_element": {"Al": {"coordination": 4.1, "bond_A": 1.958, "bader_charge_e": 2.5}, "Dy": {"coordination": 4.7, "bond_A": 2.242, "bader_charge_e": 1.87}, "N": {"coordination": 3.9, "bond_A": 1.996, "bader_charge_e": -2.34}}}, "gap_eV": {"r²SCAN+rVV10": 1.89, "HSE06": 2.59}}}}, "lowest_free_path_found": {"search": "PET-MAD relaxed 10 paths, towards 1 reversed state. The one that was kept, by its r²SCAN+rVV10 top, began as the route by the layered hexagonal structure, taken by single columns. It has 20 high summits in PET-MAD, of which r²SCAN+rVV10 refined 1.", "barrier_meV_per_formula_unit": {"r²SCAN+rVV10": 61.4, "r²SCAN": 57.2, "PBEsol": 61.0, "LDA": 64.4, "HSE06": 55.2}, "r²SCAN+rVV10": {"barrier_eV_per_cell": 2.95, "barrier_over_the_lowest_uniform_one": 0.25, "columns_at_the_top": {"under a fifth of the way": 16, "on their way": 1, "over four fifths of the way": 7}}, "top": {"r²SCAN+rVV10": {"a_A": 3.29, "c_A": 5.205, "c_over_a": 1.582, "mean_u": 0.4508, "least_and_most_buckling_of_a_column_A": [-0.69, 0.76], "volume_per_cation_site_A3": 24.39, "by_element": {"Al": {"coordination": 3.9, "bond_A": 1.906, "bader_charge_e": 2.49}, "Dy": {"coordination": 4.1, "bond_A": 2.239, "bader_charge_e": 1.89}, "N": {"coordination": 3.4, "bond_A": 1.934, "bader_charge_e": -2.34}}}, "gap_eV": {"r²SCAN+rVV10": 3.24, "HSE06": 3.93}}}, "changes": {"from": "AlN, stress-free", "the barrier to uniform reversal by the layered hexagonal structure, in meV per formula unit": {"r²SCAN+rVV10": 24.3, "r²SCAN": 23.6, "PBEsol": 10.2, "LDA": 12.4, "HSE06": 24.0, "methods_agree_on_the_sign": "yes"}, "the barrier on the lowest free path found, in meV per formula unit": {"r²SCAN+rVV10": -33.6, "r²SCAN": -34.2, "PBEsol": -31.5, "LDA": -31.6, "HSE06": -36.8, "methods_agree_on_the_sign": "yes"}, "the polarisation that reverses by the layered hexagonal structure, in μC/cm²": {"r²SCAN+rVV10": -21.2, "r²SCAN": -21.0, "PBEsol": -21.1, "LDA": -21.7, "methods_agree_on_the_sign": "yes"}}, "r²SCAN+rVV10_structure_at_the_top_by_the_layered_hexagonal_structure": {"cell_A": [[10.357, 0.0, 0.0], [0.0, 11.959, 0.0], [0.0, 0.0, 8.984]], "fractional_positions": {"Al": "0.9933 0.0072 0.9702; 0.1453 0.2540 0.9859; 0.9922 0.1615 0.2290; 0.1585 0.4164 0.2056; 0.9942 0.0051 0.4754; 0.1461 0.2557 0.4586; 0.9904 0.1684 0.7155; 0.1480 0.4144 0.7377; 0.9941 0.5020 0.9594; 0.0001 0.6711 0.2418; 0.1506 0.9223 0.2345; 0.9958 0.5006 0.4845; 0.1539 0.7569 0.4743; 0.9900 0.6671 0.7050; 0.1520 0.9200 0.7132; 0.3219 0.1799 0.2256; 0.5066 0.4108 0.2267; 0.5094 0.2479 0.4649; 0.3346 0.4904 0.9748; 0.5103 0.7411 0.9590; 0.5074 0.9204 0.2330; 0.5106 0.7517 0.4853; 0.5106 0.9110 0.7135; 0.8396 0.2494 0.9610; 0.6749 0.1578 0.2437; 0.6756 0.9953 0.4764; 0.8348 0.2474 0.4821; 0.6761 0.1599 0.7029; 0.8405 0.4165 0.7190; 0.6773 0.5055 0.9640; 0.8373 0.7493 0.9612; 0.8445 0.9177 0.2415; 0.6788 0.5005 0.4775; 0.8379 0.7533 0.4815; 0.6816 0.6709 0.7159; 0.8415 0.9165 0.7045", "Dy": "0.1471 0.7520 0.9740; 0.3311 0.9992 0.9773; 0.5104 0.2499 0.9844; 0.3343 0.0015 0.4715; 0.3159 0.1770 0.7206; 0.5143 0.4169 0.7199; 0.3331 0.6667 0.2227; 0.3225 0.4837 0.4675; 0.3281 0.6700 0.7220; 0.6806 0.9909 0.9716; 0.8436 0.4105 0.2224; 0.6753 0.6727 0.2234", "N": "0.9958 0.0054 0.2303; 0.1460 0.2526 0.2196; 0.9962 0.1646 0.4735; 0.1354 0.4080 0.4670; 0.9963 0.0071 0.7143; 0.1308 0.2620 0.7252; 0.9921 0.1666 0.9705; 0.1532 0.4181 0.9756; 0.0200 0.5176 0.2216; 0.1479 0.7636 0.2372; 0.9970 0.6631 0.4801; 0.1435 0.9157 0.4692; 0.9984 0.5047 0.7205; 0.1386 0.7620 0.7086; 0.9733 0.6539 0.9652; 0.1431 0.9306 0.9763; 0.3348 0.0041 0.2252; 0.5076 0.2417 0.2394; 0.3221 0.1965 0.4555; 0.5259 0.4092 0.4614; 0.3279 0.9805 0.7197; 0.5187 0.2339 0.7070; 0.3079 0.1868 0.9896; 0.5114 0.4332 0.9796; 0.3330 0.4694 0.2080; 0.5021 0.7695 0.2301; 0.3309 0.6814 0.4747; 0.5219 0.9101 0.4817; 0.3118 0.4804 0.7352; 0.5233 0.7518 0.7119; 0.3520 0.6546 0.9721; 0.5035 0.8931 0.9632; 0.6732 0.9955 0.2394; 0.8328 0.2293 0.2340; 0.6719 0.1599 0.4730; 0.8365 0.4162 0.4856; 0.6768 0.9971 0.7074; 0.8312 0.2493 0.7073; 0.6934 0.1702 0.9706; 0.8386 0.4116 0.9552; 0.6578 0.4916 0.2177; 0.8569 0.7635 0.2365; 0.6742 0.6643 0.4831; 0.8386 0.9179 0.4765; 0.6951 0.5130 0.7230; 0.8369 0.7559 0.7052; 0.6764 0.6696 0.9568; 0.8608 0.9019 0.9678"}}, "run_times": ["one route's r²SCAN+rVV10 relaxations and elastic bands in our DFT code, with starts and steps from PET-MAD (96 atoms): 719 s on 8 vCPUs (AMD EPYC 9755).", "a search for paths with PET-MAD, and its r²SCAN+rVV10 saddles in our DFT code, 2 runs (96 atoms): 1,962 to 5,257 s each on 16 vCPUs (Intel Xeon 6975P-C).", "r²SCAN+rVV10 single points in our DFT code, with a search for lower electronic states and Bader charges (96 atoms): 757 s on 8 vCPUs (AMD EPYC 9755).", "the phases, bands and saddle relaxed again in r²SCAN, in our DFT code, with steps from PET-MAD (96 atoms): 482 s on 8 vCPUs (AMD EPYC 9755).", "r²SCAN single points in our DFT code, with a search for lower electronic states (96 atoms): 354 s on 8 vCPUs (AMD EPYC 9755).", "the phases, bands and saddle relaxed again in PBEsol, in our DFT code, with steps from PET-MAD (96 atoms): 517 s on 8 vCPUs (AMD EPYC 9755).", "PBEsol single points in our DFT code, with a search for lower electronic states (96 atoms): 191 s on 8 vCPUs (AMD EPYC 9755).", "the phases, bands and saddle relaxed again in LDA, in our DFT code, with steps from PET-MAD (96 atoms): 309 s on 8 vCPUs (AMD EPYC 9755).", "LDA single points in our DFT code, with a search for lower electronic states (96 atoms): 244 s on 8 vCPUs (Intel Xeon 6975P-C).", "HSE06 single points in our DFT code, with a search for lower electronic states (96 atoms): 35 s on one H100.", "r²SCAN+rVV10 single points in our DFT code, with a search for lower electronic states and Berry phases (96 atoms): 366 s on 8 vCPUs (AMD EPYC 9755).", "r²SCAN single points in our DFT code, with a search for lower electronic states and Berry phases (96 atoms): 461 s on 8 vCPUs (Intel Xeon 6975P-C).", "PBEsol single points in our DFT code, with a search for lower electronic states and Berry phases (96 atoms): 620 s on 8 vCPUs (Intel Xeon Platinum 8488C).", "LDA single points in our DFT code, with a search for lower electronic states and Berry phases (96 atoms): 233 s on 8 vCPUs (Intel Xeon 6975P-C)."]}